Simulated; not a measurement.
{"formula": "CsNaThO3", "space_group": "P2_1/m", "property": "band gap", "method": {"name": "HSE06, without phonons or spin–orbit coupling, but for the values that name the coupling", "program": "dft", "known_error": "In our tests on crystals other than halides to which it gave 4 to 6 eV, HSE06 missed 14 measured band gaps by 0.4 eV on average, nearly always too narrow, and 28 edges of absorption by as much, either way."}, "notes": ["The change that spin–orbit coupling makes to the gap is from HSE06 made self-consistent with it.", "Coordinates of k are in the reciprocal axes of the conventional cell."], "structure": {"cell": {"a": 7.368, "b": 3.763, "c": 9.802, "beta": 108.21}, "sites": [["Cs", "2e", 0.1348, 0.25, 0.1943], ["Na", "2e", 0.8462, 0.25, 0.4514], ["Th", "2e", 0.373, 0.25, 0.8299], ["O", "2e", 0.0819, 0.25, 0.6706], ["O", "2e", 0.5517, 0.25, 0.2766], ["O", "2e", 0.6724, 0.25, 0.0236]], "relaxed_in": "r²SCAN", "starting_structure": "a calculated one from the Alexandria database"}, "values": {"band_gap_eV": 4.3, "gap_type": "indirect", "valence_top_at": "zone-boundary point k = (0, 0, 0.5)", "conduction_bottom_at": "Γ", "least_direct_gap_eV": 4.34, "least_direct_gap_at": "Γ", "band_gap_with_spin_orbit_eV": 4.05, "gap_type_with_spin_orbit": "indirect, but nearly direct", "least_direct_gap_with_spin_orbit_eV": 4.08}, "ground_state": {"method": "r²SCAN", "program": "dft", "energy_above_hull_meV_per_atom": 64, "band_gap_eV": 3.4, "band_gap_with_spin_orbit_eV": 3.18, "magnetic_order": "none"}, "run_times": {"this_property": ["HSE06 single point with band energies, 2 runs (12 atoms): 14 s (18 k-points, bands at 1 k-point) and 23 s (30 k-points, bands at 6 k-points) on 16 vCPUs (Intel Xeon).", "HSE06+SOC single point with band energies (12 atoms, 18 k-points, bands at 1 k-point): 75 s on 16 vCPUs (Intel Xeon).", "Together these used 30 vCPU-minutes."]}}